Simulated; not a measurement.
{"formula": "SiO2", "space_group": "P2/c", "property": "refractive index and optical absorption", "method": {"name": "r²SCAN by independent particles, moved to HSE06's gap, without excitons, local fields, phonons or spin–orbit coupling", "program": "dft", "known_error": "In our tests on 54 crystals with direct gaps over 1.2 eV, it missed the refractive index measured below the gap by 3% on average, while Abbe numbers were about a quarter too high, and absorption near the edge was often only half the measured."}, "notes": ["The onsets share the error of HSE06's gap. In our tests on 19 crystals other than halides to which it gave over 6 eV, HSE06 missed the measured gap, mostly an edge of absorption, by 0.65 eV on average, and was usually too narrow.", "The remaining notes are on the crystal's structure and ground state.", "The gap in r²SCAN is typically 20 to 30% too narrow, by our tests."], "caution": "The crystal's structure or ground state is in some doubt; see the notes after the results.", "structure": {"cell": {"a": 7.399, "b": 8.769, "c": 17.289, "beta": 114.19}, "sites": [["Si", "2e", 0, 0.4953, 0.25], ["Si", "4g", 0.0656, 0.1747, 0.0089], ["Si", "4g", 0.2715, 0.3449, 0.92], ["Si", "4g", 0.2898, 0.3501, 0.1793], ["Si", "4g", 0.31, 0.3973, 0.5561], ["O", "2a", 0, 0, 0], ["O", "2f", 0.5, 0.2911, 0.25], ["O", "4g", 0.1281, 0.3908, 0.8251], ["O", "4g", 0.1286, 0.2807, 0.5291], ["O", "4g", 0.1397, 0.385, 0.2234], ["O", "4g", 0.1926, 0.1981, 0.9528], ["O", "4g", 0.1968, 0.2205, 0.107], ["O", "4g", 0.2762, 0.4886, 0.9788], ["O", "4g", 0.3259, 0.4934, 0.6381], ["O", "4g", 0.4875, 0.3049, 0.9235]], "relaxed_in": "r²SCAN", "starting_structure": "a calculated one from the Materials Project"}, "values": {"refractive_index_at_long_wavelengths": 1.37, "electronic_permittivity": 1.88, "refractive_index_at_589_nm": 1.38, "birefringence_at_long_wavelengths": 0.002, "birefringence_at_589_nm": 0.002, "abbe_number": 86, "onset_of_direct_absorption_at_1_per_μm_eV": 9.09, "onset_above_band_gap_eV": 1.59, "onset_of_direct_absorption_at_10_per_μm_eV": 9.51, "direct_absorption_at_589_nm_per_μm": 0, "efficiency_of_an_ideal_solar_cell_0.5_μm_thick_by_direct_absorption_percent": 0.0}, "measured": ["Measured on SiO2 (phase not stated): electronic permittivity 2.3 (square of refractive index).", "Measured on SiO2 (amorphous): electronic permittivity 2.1.", "Measured on SiO2 (amorphous): electronic permittivity 2.13 (293 K, square of refractive index).", "Measured on SiO2 (amorphous): refractive index 1.46 (glass).", "Measured on SiO2 (amorphous, silica glass): refractive index 1.459 (fibre).", "Measured on SiO2 (quartz, P3121): refractive index 1.55 (visible range).", "Measured on SiO2 (quartz, P3121): size of the birefringence 0.009 (approximate value).", "Measured on SiO2 (quartz (amethyst), P3121): size of the birefringence 0.009 (single crystal)."], "ground_state": {"method": "r²SCAN", "program": "dft", "energy_above_hull_meV_per_atom": 28, "magnetic_order": "none"}, "notes_on_the_results": {"notes": ["Every transition is moved up by 0.99 eV, which makes the least direct gap 7.54 eV, as in HSE06. The band gap in HSE06 is 7.50 eV, and without phonons nothing is absorbed between the two.", "The transition across r²SCAN's least direct gap, at Γ, is forbidden or nearly so: its Kane energy 2|p|²/m is under 0.01 eV. The first transition at that point whose mean Kane energy is 1 eV or more lies 1.71 eV higher.", "Direct absorption that is under 1 per μm, but can still matter in a thick piece, begins at the least direct gap of 7.54 eV.", "The polarisations' onsets lie close together: their spread, from where one reaches 1 per μm to where all do, is 0.07 eV.", "Up to 15 eV, the mean ε₂, smoothed by 0.1 eV, has a peak of 2.2 at 12.0 eV.", "The remaining notes are on the crystal's structure and ground state.", "The crystal lies 28 meV per atom above another structure of this formula, a measured one (COD 9005017) in space group P3_221."]}, "run_times": {"this_property": ["HSE06 single point with band energies (54 atoms, 4 k-points, bands at 6 k-points): 34 s on 32 vCPUs (AMD EPYC).", "r²SCAN single point with independent-particle optics (54 atoms, 16 k-points, 373 bands, k·p interpolation between the k-points): 92 s on 16 vCPUs (Intel Xeon).", "r²SCAN single point with independent-particle optics (54 atoms, 16 k-points, 1 k-point for the optics, 143 empty bands): 32 s on 16 vCPUs (AMD EPYC).", "Together these used 51 vCPU-minutes."]}}